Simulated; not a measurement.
{"formula": "Sc3In", "space_group": "P6_3/mmc", "property": "relaxed structure and ground state", "method": {"name": "vdW-DF-cx", "program": "VASP 6.6.1", "in_general": "The crystal is relaxed with density functional theory in VASP, a plane-wave PAW code, using vdW-DF-cx, a nonlocal van der Waals functional, with spin. DFT starts from a learned potential's guess (PET-MAD or PET-OMat) where that lies near the starting structure, and from the starting structure too where the guess goes far. A few collinear magnetic orders are tried wherever a moment survives, and the relaxation keeps the starting symmetry unless such an order lowers it. All this is at 0 K, for perfectly ordered crystals, without zero-point energy, spin–orbit coupling or a Hubbard U. VASP gives the energies, forces and stresses, and our own optimiser moves the atoms and the cell, with the stress corrected for the finite cutoff."}, "caution": "Some of these results are doubtful; see the notes after them.", "values": {"volume_Å3_per_atom": 22.39, "density_g_per_cm3": 4.63, "formation_energy_eV_per_atom": -0.331, "band_gap_eV": 0.0, "magnetic_order": "ferromagnetic", "net_spin_moment_μB_per_formula_unit": 1.41, "largest_atomic_spin_moment_μB": 0.33}, "structure": {"cell": {"a": 6.335, "c": 5.154}, "sites": [["Sc", "6h", 0.8313, 0.6626, 0.25], ["In", "2c", "1/3", "2/3", 0.25]], "relaxed_in": "vdW-DF-cx", "starting_structure": "a measured one from the Crystallography Open Database", "before_relaxation": {"space_group": "P6_3/mmc", "cell": {"a": 6.421, "c": 5.183}, "sites": [["Sc", "6h", 0.833, 0.666, 0.25], ["In", "2c", "1/3", "2/3", 0.25]]}}, "measured": ["Measured at an unlisted temperature: a = 6.421 Å and c = 5.183 Å (Compton and Matthias, Acta Crystallographica 15, 94, 1962; COD 2310365). The relaxed volume is 3.2% smaller. In the measured cell, the relaxed fractional coordinates put every atom within 0.02 Å of its measured place."], "notes_on_the_results": {"notes": ["Relaxed Sc₃In: space group P6_3/mmc, 8 atoms in the primitive cell, 22.39 Å³ per atom, 4.63 g/cm³", "Neighbours: Sc has 8 Sc (2 at 3.13, 4 at 3.17 and 2 at 3.21 Å) and 4 In (2 at 3.15 and 2 at 3.17 Å) [anticuboctahedron]. In has 12 Sc (6 at 3.15 and 6 at 3.17 Å) [anticuboctahedron].", "Formation energy: −0.331 eV per atom, from hcp Sc (space group P6_3/mmc) and tetragonal In (space group I4/mmm).", "Magnetism: ferromagnetic, with a net moment of 1.41 μB per formula unit (μ₀M = 0.183 T). The moments within atomic spheres, whose radii are about 0.4 of each atom's shortest bond and so grow with it, are Sc 0.33 μB. DFT often gives a metal weak moments that the real one lacks, so these may not be real.", "This is the lowest state found from ten collinear starts. On the structure relaxed from parallel spins, rougher runs with fewer k-points give the states these energies in meV per Sc, by the share of Sc–Sc pairs that are opposed: parallel, 0; half at 3.17 Å, 2/3 at 3.21 Å and half at 4.46 Å (0.2 μB on Sc), +4.5; half at 3.17 Å, none at 3.21 Å and half at 4.46 Å (0.2 μB on Sc), +7.0; none at 3.17 Å, none at 3.21 Å and half at 4.46 Å (0.2 μB on only 2/3 of the Sc), +8.2. With each relaxed and with the full k-points, the best other state lies 5.3 meV per Sc higher. The list leaves out the state without moments, which lies at +18.1.", "Band gap (vdW-DF-cx): none, so it is a metal. The density of states at the Fermi level, averaged over about 0.1 eV, is 1.20 per eV per atom. Its spin polarisation is 44%, in favour of the majority spin."]}, "run_times": {"this_calculation": ["VASP, vdW-DF-cx single point, 10 runs (8 atoms): from 43 s (36 k-points, spin-polarised, light settings) to 3.1 min (384 k-points, spin-polarised) on 16 vCPUs, summing to 20 min.", "VASP, vdW-DF-cx single point, 5 runs (16 atoms, spin-polarised): from 3.0 min (75 k-points, light settings) to 25 min (192 k-points) on 32 vCPUs, summing to 54 min.", "The learned potential PET-OMat, finite-difference Hessian to precondition DFT's relaxation, 2 runs: 11 s (8 atoms) and 14 s (16 atoms) on 4 vCPUs (Intel Xeon).", "VASP, vdW-DF-cx relaxation (8 atoms, 150 k-points, spin-polarised, 4 steps): 6.7 min on 16 vCPUs (AMD EPYC).", "VASP, vdW-DF-cx relaxation (16 atoms, 192 k-points, spin-polarised, 3 steps): 27 min on 32 vCPUs (AMD EPYC).", "VASP, vdW-DF-cx single point with band energies (8 atoms, 384 k-points, bands at 84 k-points, spin-polarised): 11 min on 16 vCPUs (AMD EPYC).", "Together these used 53 vCPU-hours."]}}